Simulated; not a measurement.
{"stack_from_the_bottom_up": "Ir(111) | TaSi2(0001)", "subject": "The electrical resistance and the adhesion of a clean, sharp join of two conductors, as at the floor of a via in a chip's wiring.", "series": ["Sharp joins with Ir(111) (what changes is the other conductor, and with it the match of the lattices)", "Sharp joins with TaSi2(0001) (what changes is the other conductor, and with it the match of the lattices)"], "method": {"structure": "Plane-wave PAW r²SCAN in our DFT code, at 0 K, with a smooth cutoff centred on 570 eV and no spin–orbit coupling. The slab has 30 atoms and 19 Å², with vacuum beyond it and a dipole correction. Its crystals share one plane lattice, at which each bulk was relaxed along the normal. Each lead's outer planes keep that bulk's spacing, and the upper ones move as one block. The rest was relaxed with 36 k-points in the plane and 0.2 eV of Gaussian smearing, without spin.", "search": "The learned potentials PET-MAD-XS and PET-MAD proposed forms, in 405 relaxations and short anneals. Those varied each crystal's translation and twin, and the number of each lead's atoms at its face (by whole formula units), which come from or go to its bulk. 2 of 2 independent searches ended within 0.01 J/m² of PET-MAD's lowest. r²SCAN relaxed 3 forms, and the lowest that kept both leads' crystals whole is given. The faces, their terminations and orientation, and the repeat were chosen, and not searched. The interfaces were kept sharp, so mixing and reaction weren't tried.", "resistance": "Landauer transmission at zero bias between two semi-infinite perfect crystals, from plane-wave PAW DFT in our DFT code, in r²SCAN, PBEsol, LAK (the meta-GGA of Lebeda, Aschebrock and Kümmel) and PBEsol+SOC (with spin–orbit coupling), all on one structure. The junction's potential comes from a slab of 72 atoms, with about 15 Å or more of each crystal, k-points that span 38 Å or more, a Gaussian smearing of 0.1 eV and no search for lower electronic states. Each crystal's potential comes from a bulk run of its own. The plane waves fade out smoothly around 570 eV in r²SCAN, 330 eV in PBEsol, 570 eV in LAK and 330 eV in PBEsol+SOC. The conductance per area, G, is averaged over the electrons' energies at 300 K, with the atoms at rest, and is summed over 1,572 inequivalent k-points in r²SCAN, which the program refined. With G₁ and G₂ the perfect crystals' ballistic conductances, the specific resistance is 1/G − (1/G₁ + 1/G₂)/2, a formula that takes the arriving electrons' directions to be randomised. 1 fΩ m² is 10⁻¹⁵ Ω m².", "adhesion": "The work of adhesion parts two materials. A bare lead is left with a perfect, pure face, for which any atoms come from or go to its bulk. Each half keeps the stack's plane lattice, and was shaken and relaxed by r²SCAN, with no search for reconstructions. The energies are single points with 84 k-points and 0.15 eV of smearing, extrapolated to none, each with a search for lower electronic states, which tries other magnetic orders in r²SCAN only. PBEsol and RPBE use r²SCAN's structures, scaled evenly to their own mean volume of the two leads."}, "checks_and_errors": {"resistance": "This method missed its lab check. On sharp joins of 27 pairs of elemental metals, the main method differed from the resistances measured in cold, mostly sputtered multilayers by a factor of 1.8 on average, with 16 too high, and several off by over threefold. A magnet counted by a quarter of the sum of its two spins' resistances. Without the 4 pairs that mix most in those samples the mean factor was 1.6. Where two pairs' measurements differ by over 75%, it ordered them rightly 83% of the time. Through a layer of h-BN it was many orders of magnitude under the one measurement, whose transferred sheet may not have been in clean contact. We found no usable measurement for a conducting liner, a residue or a compound's join. As a second code, SIESTA with TBtrans repeated 88 of our smaller junctions in PBEsol, on the same structures and by the same formula. Of those, 53 had a liner or residue, and 81 were drawn at random. It gave no result on 2 more. It hadn't finished 2 more. Our DFT code's whole resistance differed from SIESTA's by a median 1.9%, and by at most 17%.", "adhesion": "Works of adhesion missed our lab check, on 12 similar pairs, nearly all with Cu. Clean cells at 0 K differed from the measurements, most of which were made hot, by 99% of their size on average (10 too high).", "our_tests_of_these_stacks": "In 12 stacks, longer leads with refined k-points moved the resistance by under 4%, but by 9% through graphene. In eight, denser k-points moved the work by under 1%. Relaxing 4 Å more of each lead moved the work by up to 3%, and the resistance by up to 4% in six joins and by 5, 9 and 21% through three crystalline films. In 12 joins drawn at random, a search of twice the effort from another seed found a form over 0.01 J/m² lower once, by 0.02 J/m². Another orientation can change both values far more. ", "limits": "A real join is often rough, mixed or contaminated. A small repeat has no widely spaced misfit dislocations, and fixes the crystals' orientation and strain."}, "layers_in_r²SCAN": {"lower Ir": {"crystal": "fcc", "surface_cells": 3, "principal_strains_in_the_plane_percent": [0.7, 0.7], "strain_along_the_normal_percent": -0.4}, "upper TaSi2": {"crystal": "C40", "surface_cells": 1, "principal_strains_in_the_plane_percent": [-0.7, -0.7], "strain_along_the_normal_percent": 0.3, "least_angle_between_its_closest_rows_and_those_of_the_crystal_below_deg": 0}, "atoms_added_to_the_lower_and_the_upper_lead's_perfect_face": [0, 0]}, "resistance": {"by_method": {"r²SCAN": {"specific_resistance_fOhm_m2": 2.36, "conductance_per_fOhm_m2": 0.2461, "perfect_crystal's_ballistic_conductance_per_fOhm_m2": {"lower Ir": 1.88, "upper TaSi2": 0.347}, "percent_of_channels_reflected": {"lower Ir": 86.9, "upper TaSi2": 29.2}, "percent_that_must_reflect_for_want_of_a_channel_at_the_same_wavevector_of_this_cell": {"lower Ir": 82.0, "upper TaSi2": 0.0}, "program's_estimate_of_the_k_sum's_error_in_the_conductance_percent": 0.9}, "PBEsol": {"specific_resistance_fOhm_m2": 2.32, "conductance_per_fOhm_m2": 0.2489, "perfect_crystal's_ballistic_conductance_per_fOhm_m2": {"lower Ir": 1.91, "upper TaSi2": 0.348}, "percent_of_channels_reflected": {"lower Ir": 86.9, "upper TaSi2": 28.5}, "percent_that_must_reflect_for_want_of_a_channel_at_the_same_wavevector_of_this_cell": {"lower Ir": 82.0, "upper TaSi2": 1.0}, "change_in_the_resistance_on_every_other_k_point_percent": 4.8}, "LAK": {"specific_resistance_fOhm_m2": 2.43, "conductance_per_fOhm_m2": 0.2401, "perfect_crystal's_ballistic_conductance_per_fOhm_m2": {"lower Ir": 1.84, "upper TaSi2": 0.343}, "percent_of_channels_reflected": {"lower Ir": 87.0, "upper TaSi2": 29.9}, "percent_that_must_reflect_for_want_of_a_channel_at_the_same_wavevector_of_this_cell": {"lower Ir": 81.0, "upper TaSi2": 0.0}, "program's_estimate_of_the_k_sum's_error_in_the_conductance_percent": 1.0}, "PBEsol+SOC": {"specific_resistance_fOhm_m2": 2.32, "conductance_per_fOhm_m2": 0.246, "perfect_crystal's_ballistic_conductance_per_fOhm_m2": {"lower Ir": 1.8, "upper TaSi2": 0.341}, "percent_of_channels_reflected": {"lower Ir": 86.3, "upper TaSi2": 27.8}, "percent_that_must_reflect_for_want_of_a_channel_at_the_same_wavevector_of_this_cell": {"lower Ir": 81.0, "upper TaSi2": 2.0}, "change_in_the_resistance_on_every_other_k_point_percent": 5.0}}, "range_across_methods_as_percent_of_their_mean": 4.9, "what_it_adds_to_a_via_of_10_by_10_nm_in_r²SCAN_ohm": 23.6, "specific_resistance_if_the_join_scattered_every_electron_at_random_from_r²SCAN's_leads_fOhm_m2": 1.71}, "adhesion": {"lower Ir | upper TaSi2": {"work_of_adhesion_J_m2": {"r²SCAN": 5.39, "PBEsol": 5.57, "RPBE": 4.6}, "work_functions_of_the_parted_faces_in_r²SCAN_eV": {"lower half": 5.55, "upper half": 4.18}}}, "with_copper_for_comparison": {"Cu(111) | Ir(111)": {"specific_resistance_fOhm_m2": {"r²SCAN": 0.486, "PBEsol": 0.488, "LAK": 0.503, "PBEsol+SOC": 0.496}, "work_of_adhesion_J_m2": {"r²SCAN": 3.39, "PBEsol": 3.57, "RPBE": 2.62}}, "Cu(111) | TaSi2(0001)": {"specific_resistance_fOhm_m2": {"r²SCAN": 3.17, "PBEsol": 3.18, "LAK": 3.18, "PBEsol+SOC": 3.11}, "work_of_adhesion_J_m2": {"r²SCAN": 2.81, "PBEsol": 3.08, "RPBE": 2.2}}}, "bonds_and_charges_in_r²SCAN": {"lower Ir | upper TaSi2": {"spacing_of_the_two_first_layers_A": 2.11, "their_ranges_of_heights_A": [0.36, 0.08], "pairs_of_the_two_materials": {"Ir-Si": {"shortest_A": 2.36, "within_3.02_A": {"per_nm2": 20.5, "mean_A": 2.45}}, "Ir-Ta": {"shortest_A": 2.67, "within_3.43_A": {"per_nm2": 20.5, "mean_A": 2.86}}}, "atoms_at_the_interface": {"lower Ir": {"Ir": {"atoms": 3, "mean_bader_charge_e": -0.54}}, "upper TaSi2": {"Ta": {"atoms": 1, "mean_bader_charge_e": 1.18}, "Si": {"atoms": 2, "mean_bader_charge_e": 0.24}}}}, "the leads' deeper relaxed planes": {"lower Ir": {"Ir": {"atoms": 6, "mean_bader_charge_e": 0.0}}, "upper TaSi2": {"Ta": {"atoms": 2, "mean_bader_charge_e": 0.94}, "Si": {"atoms": 4, "mean_bader_charge_e": -0.47}}}, "net_bader_charge_e_per_nm2": {"lower Ir": -8.5, "upper TaSi2": 8.5}}, "structure": {"about": "The relaxed slab. Its first 6 atoms and its next 6 are perfect crystal, which the lower and the upper lead continue.", "cell_A": [[4.7429, 0.0, 0.0], [-2.3714, 4.1074, 0.0], [0.0, 0.0, 33.0]], "atoms_A": [["Ir", -0.79, 1.369, 8.712], ["Ir", 1.581, 0.0, 8.712], ["Ir", 1.581, 2.738, 8.712], ["Ir", -1.581, 2.738, 6.5], ["Ir", 0.79, 1.369, 6.5], ["Ir", 3.162, 0.0, 6.5], ["Ta", 4.015, 0.003, 24.137], ["Si", 1.701, 1.405, 24.137], ["Si", -0.784, 2.709, 24.137], ["Ta", 0.458, 2.057, 26.329], ["Si", 2.83, 0.753, 26.329], ["Si", -1.913, 3.361, 26.329], ["Ir", -0.742, 1.394, 15.292], ["Ir", 1.633, 0.01, 15.654], ["Ir", 1.631, 2.725, 15.293], ["Ir", -1.585, 2.758, 13.095], ["Ir", 0.786, 1.347, 13.1], ["Ir", 0.771, 4.103, 13.121], ["Ir", 4.734, 0.0, 10.889], ["Ir", 0.002, 2.731, 10.906], ["Ir", 2.37, 1.371, 10.909], ["Ta", 4.014, 0.004, 17.578], ["Si", 1.707, 1.469, 17.502], ["Si", -0.795, 2.65, 17.5], ["Ta", 0.458, 2.056, 19.72], ["Si", 2.818, 0.751, 19.746], ["Si", -1.902, 3.363, 19.744], ["Ta", 1.643, 0.003, 21.946], ["Si", -0.774, 1.403, 21.939], ["Si", 1.69, 2.711, 21.939]]}, "run_times": ["r²SCAN relaxation of a bulk crystal, in our DFT code (1 atoms): 6 s on 8 vCPUs (AMD EPYC).", "r²SCAN relaxation of a bulk crystal, in our DFT code (9 atoms): 17 s on 16 vCPUs (AMD EPYC).", "r²SCAN relaxation of the bulk crystals on their common plane lattice, in our DFT code (9 atoms): 23 s on 16 vCPUs (AMD EPYC).", "search for the stack's forms with the learned potentials PET-MAD-XS and PET-MAD, 2 runs (30 atoms): 156 to 199 s each on 16 vCPUs (AMD EPYC).", "r²SCAN relaxation of the stack, in our DFT code, 3 runs (30 atoms): 81 to 644 s each on 16 vCPUs (AMD EPYC, Intel Xeon).", "r²SCAN single point, in our DFT code, 3 runs (15 to 30 atoms): 221 to 1,304 s each on 16 vCPUs (AMD EPYC, Intel Xeon).", "r²SCAN relaxation of one of the parted halves, in our DFT code, 2 runs (15 atoms): 54 to 75 s each on 16 vCPUs (Intel Xeon).", "PBEsol relaxation of a bulk crystal, in our DFT code (1 atoms): 5 s on 8 vCPUs (AMD EPYC).", "PBEsol relaxation of a bulk crystal, in our DFT code (9 atoms): 49 s on 16 vCPUs (Intel Xeon).", "PBEsol single point, in our DFT code, 3 runs (15 to 30 atoms): 152 to 204 s each on 16 vCPUs (AMD EPYC, Intel Xeon).", "RPBE relaxation of a bulk crystal, in our DFT code (1 atoms): 5 s on 8 vCPUs (AMD EPYC).", "RPBE relaxation of a bulk crystal, in our DFT code (9 atoms): 12 s on 16 vCPUs (AMD EPYC).", "RPBE single point, in our DFT code, 3 runs (15 to 30 atoms): 113 to 433 s each on 16 vCPUs (AMD EPYC, AMD EPYC 9755, Intel Xeon).", "r²SCAN transmission in our DFT code, 2 runs (72 atoms): 871 to 3,110 s each on 16 vCPUs (Intel Xeon).", "PBEsol transmission in our DFT code (72 atoms): 546 s on 16 vCPUs (Intel Xeon).", "LAK transmission in our DFT code, 2 runs (72 atoms): 534 to 2,002 s each on 16 vCPUs (AMD EPYC, Intel Xeon).", "PBEsol+SOC transmission in our DFT code (72 atoms): 1,018 s on 32 vCPUs (AMD EPYC)."]}